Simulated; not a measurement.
{"formula": "Y2Ni3Ge2", "space_group": "C2/m", "property": "relaxed structure and formation energy", "method": {"name": "r²SCAN", "program": "dft", "known_error": "On alloys and other crystals with few anions or none in our tests, it missed measured formation enthalpies by 0.05 eV per atom and volumes by 1.5% on average. Its competing phases and elements may have used any of our builds. Put on one zero, their energies agreed within 0.13 meV per atom in nine of ten, but about one magnetic run in fifty ended in another state."}, "notes": ["A learned potential took the relaxation's first steps, and DFT finished it. No distortion of lower symmetry was looked for, except any that an order of spins or orbitals brings, so the crystal may be unstable against one.", "The hull is built from a list of measured and predicted phases of these elements, in the same method. Most of those were relaxed by a learned potential and then loosely by DFT, which in a few left the potential's cell as it was.", "In our tests the cohesive energies of 22 transition metals missed by 0.4 eV per atom on average, and a compound carries its elements' errors in proportion.", "The states at the Fermi level are averaged over about 0.1 eV.", "A label such as Ni1 counts that element's sites, in the structure's order.", "The formation energy is relative to hcp Y (ferromagnetic in r²SCAN, unlike the real metal; the moments lower that metal by about 40 meV per Y atom), ferromagnetic fcc Ni and diamond Ge.", "Our list of phases has no other structure of this formula, so none was compared."], "structure": {"cell": {"a": 10.181, "b": 3.831, "c": 6.567, "beta": 114.91}, "sites": [["Y", "4i", 0.3665, 0, 0.2418], ["Ni", "2a", 0, 0, 0], ["Ni", "4i", 0.1181, 0, 0.4277], ["Ge", "4i", 0.3514, 0, 0.769]], "relaxed_in": "r²SCAN", "before_relaxation": {"source": "a calculated one from the Alexandria database", "space_group": "C2/m", "cell": {"a": 10.245, "b": 3.848, "c": 6.638, "beta": 114.96}, "sites": [["Y", "4i", 0.3664, 0, 0.2395], ["Ni", "2a", 0, 0, 0], ["Ni", "4i", 0.1174, 0, 0.429], ["Ge", "4i", 0.3509, 0, 0.7689]]}}, "values": {"formation_energy_eV_per_atom": -0.625, "energy_above_hull_meV_per_atom": 106, "cohesive_energy_eV_per_atom": 4.9, "band_gap_eV": 0.0, "states_at_fermi_level_per_eV_per_atom": 0.53, "unenhanced_sommerfeld_coefficient_mJ_per_K2_per_mol_of_atoms": 1.25, "density_g_per_cm3": 7.14, "volume_Å3_per_atom": 16.59, "magnetic_order": "none", "dimensions_of_bonding": 3, "is_polar": false, "nearest_neighbours_Å": {"Ni–Ge": 2.4, "Y–Ni": 2.85}, "neighbours": {"Y": "8 Ni at 2.85 to 3.38 Å, 4 Ge (1 at 2.90, 2 at 2.91 and 1 at 3.04 Å) and 3 Y (1 at 3.34 and 2 at 3.61 Å) [1 more Ge at 3.53 Å]", "Ni1": "4 Ge at 2.51 Å, 2 Ni at 2.55 Å and 6 Y (4 at 3.14 and 2 at 3.38 Å)", "Ni2": "3 Ge (2 at 2.40 and 1 at 2.49 Å), 4 Ni (1 at 2.55, 1 at 2.93 and 2 at 3.10 Å) and 5 Y (2 at 2.85, 2 at 3.01 and 1 at 3.24 Å)", "Ge": "5 Ni (2 at 2.40, 1 at 2.49 and 2 at 2.51 Å) and 4 Y (1 at 2.90, 2 at 2.91 and 1 at 3.04 Å) [1 more Y at 3.53 Å]"}, "shortest_distances_of_other_pairs_Å": {"Ge–Ge": 3.26}, "lowest_mixture_of_other_formulas": [{"formula": "YNiGe", "space_group": "Pnma", "share_of_atoms": 0.714, "formation_energy_eV_per_atom": -0.831, "structure_is_from": "the Materials Project"}, {"formula": "YNi4Ge", "space_group": "Cmmm", "share_of_atoms": 0.286, "formation_energy_eV_per_atom": -0.48, "structure_is_by_analogy": true}], "energy_above_that_mixture_meV_per_atom": 106}, "notes_on_the_results": {"notes": ["No lower state came from starting with parallel or opposed spins."]}, "run_times": {"relaxation_and_ground_state": ["The learned potential PET-OMat, first guess at the structure, which DFT may not use (7 atoms): 7 s on 4 vCPUs (AMD EPYC).", "r²SCAN single point, 7 runs (7 atoms): from 15 s (72 k-points, spin-polarised) to 37 s (288 k-points, spin-polarised, light settings) on 4 vCPUs (Intel Xeon), summing to 2.8 min.", "r²SCAN single point, 4 runs: from 8 s to 10 s (both of those: 14 atoms, 144 k-points, spin-polarised, light settings) on 16 vCPUs (AMD EPYC), summing to 38 s.", "r²SCAN relaxation (7 atoms, 384 k-points, 5 steps): 12 s on 16 vCPUs (AMD EPYC).", "r²SCAN single point with band energies (7 atoms, 400 k-points, bands at 514 k-points): 13 s on 16 vCPUs (Intel Xeon).", "Together these used 28 vCPU-minutes."]}}